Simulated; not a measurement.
{"formula": "Ba8InAl2", "space_group": "Immm", "property": "electric field gradients and quadrupole couplings", "method": {"name": "r²SCAN", "program": "dft", "known_error": "In our tests on 74 crystals, none a known magnet or with a U, 83 quadrupole couplings lay typically 10% from the measured ones, but small ones can be far off, and in four salts with nearly degenerate d orbitals Fe's Mössbauer splittings were mostly 1.6 to 3 times too large."}, "notes": ["The gradients are for atoms at rest. Vzz is the tensor's principal value of largest size. A coupling is the size of eQVzz/h, for the isotope's tabulated quadrupole moment Q (Stone, IAEA, INDC(NDS)-0833, 2021). A site's number counts its element's sites in the structure's order.", "Spin–orbit coupling is left out, which can move the gradients at and beside In. In our tests it moved some heavy elements' by next to nothing, and Bi's in Bi₂Se₃ by over half.", "The gradients are those of the magnetic state, whose order, uneven filling of the orbitals or slight distortion can give a site a gradient or an asymmetry that the structure's symmetry forbids. Where it makes a site's atoms differ, the largest is given. An NQR line leaves out the hyperfine field of that order, which would split it."], "caution": "Some of these results are doubtful; see the notes after them.", "values": {"sites": {"Ba1": {"Vzz_1e21_V_per_m2": -4.17, "asymmetry": 0.77, "isotope": "137Ba", "quadrupole_coupling_size_MHz": 23.8, "highest_NQR_line_MHz": 13.0}, "Ba2": {"Vzz_1e21_V_per_m2": 12.6, "asymmetry": 0.02, "isotope": "137Ba", "quadrupole_coupling_size_MHz": 71.9, "highest_NQR_line_MHz": 36.0}, "Ba3": {"Vzz_1e21_V_per_m2": -2.72, "asymmetry": 0.23, "isotope": "137Ba", "quadrupole_coupling_size_MHz": 15.5, "highest_NQR_line_MHz": 7.82}, "In": {"Vzz_1e21_V_per_m2": -3.12, "asymmetry": 0.24, "isotope": "115In", "quadrupole_coupling_size_MHz": 58.2, "highest_NQR_line_MHz": 9.65}, "Al": {"Vzz_1e21_V_per_m2": 0.93, "asymmetry": 0.74, "Vzz_axis": "along b", "isotope": "27Al", "quadrupole_coupling_size_MHz": 3.28, "highest_NQR_line_MHz": 0.906}}}, "structure": {"cell": {"a": 5.851, "b": 9.321, "c": 17.503}, "sites": [["Ba", "4g", 0, 0.3123, 0], ["Ba", "4i", 0, 0, 0.1471], ["Ba", "8l", 0, 0.2188, 0.3429], ["In", "2b", 0, 0.5, 0.5], ["Al", "4j", 0.5, 0, 0.3127]], "relaxed_in": "r²SCAN", "starting_structure": "a calculated one from the Alexandria database"}, "ground_state": {"method": "r²SCAN", "program": "dft", "energy_above_hull_meV_per_atom": 66, "magnetic_order": "ferromagnetic", "kind_of_order_is_decided_in_this_method": false}, "notes_on_the_results": {"notes": ["By Löwdin's projections, Al's p orbital along the axis of Vzz holds 0.76 electrons, and the two across it 0.80 each on average. These counts move charge from anions to cations, so they compare only between sites with like neighbours, and to about 0.03 electron. In our tests an imbalance of under 0.2 electron followed the gradient poorly.", "At Ba1, Ba2, Ba3 and In, a coarser mesh of k-points may change the gradient by up to a quarter, or by 0.04 × 10²¹ V/m² where it is small.", "The remaining notes are on the crystal's structure and ground state.", "The magnetic order is undecided, since a rougher run with opposed spins, which are slight within the atomic spheres, ended near or below parallel spins and wasn't followed up. DFT often gives a metal weak moments that the real one lacks, so this one's may not be real."]}, "run_times": {"this_property": ["r²SCAN single point with electric field gradients, 2 runs (11 atoms, spin-polarised): 40 s (384 k-points) and 43 s (192 k-points) on 16 vCPUs.", "r²SCAN single point (11 atoms, 192 k-points, spin-polarised): 40 s on 16 vCPUs (AMD EPYC).", "Together these used 33 vCPU-minutes."]}}